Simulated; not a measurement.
{"formula": "Lu4Zr3O12", "space_group": "P1", "property": "point defect", "of": {"defect": "interstitial Zr"}, "method": {"name": "DD-RSH-CAM supercell at one k-point, with the atoms held where r²SCAN left them after a search in PBEsol, and corrected for its size, with a higher spin's energy counted from its closed shell's by a second code", "program": "VASP 6.6.1, with our DFT code for the band gap and the permittivities, our DFT code for the energy of a higher spin against its closed shell, and pydefect 0.10.1 for the correction", "known_error": "This sort of defect wasn't checked systematically, but donors' levels deeper than 0.1 eV were 0.4 eV from measured ones on average, and anion vacancies' 0.2 eV. None of those checks against measurement had a state whose energy was counted from its closed shell's by a second code, as one is here."}, "notes": ["Charges from +4 to −2 were calculated, in a supercell of 76 atoms whose images lie 9.6 Å apart. There, at one mean-value k-point, away from Γ, VASP relaxed 18 defect structures with PBEsol, and then, with r²SCAN, the best at each charge that the defect held. A relaxation stops, often at its first step in the second functional, once it is predicted to gain under 4 meV more in the first or 8 meV in the second, and that gain is counted. One that runs out of steps may have up to 50 meV left. The size correction (after Kumagai and Oba) uses a static permittivity of 19 to 23 by axis.", "Where Zr has a partly filled d or f shell, its levels are less sure, since its structures and spins come from semilocal functionals, and a hybrid too can misplace such a shell.", "The remaining notes are on the crystal's structure and ground state.", "The gap in r²SCAN is typically 20 to 30% too narrow, by our tests."], "caution": "Some of these results are doubtful; see the notes after them.", "structure": {"cell": {"a": 6.299, "b": 6.316, "c": 6.323, "alpha": 99.11, "beta": 99.59, "gamma": 99.35}, "sites": [["Lu", "1a", 0, 0, 0], ["Lu", "1a", 0.0888, 0.5499, 0.2497], ["Lu", "1a", 0.5334, 0.2961, 0.1751], ["Lu", "1a", 0.7014, 0.8251, 0.469], ["Zr", "1a", 0.2505, 0.0791, 0.5487], ["Zr", "1a", 0.3924, 0.6916, 0.8607], ["Zr", "1a", 0.7807, 0.3843, 0.7216], ["O", "1a", 0.0733, 0.5954, 0.9026], ["O", "1a", 0.2138, 0.256, 0.2942], ["O", "1a", 0.3155, 0.7618, 0.544], ["O", "1a", 0.3358, 0.0069, 0.9359], ["O", "1a", 0.4482, 0.3698, 0.7642], ["O", "1a", 0.4697, 0.6304, 0.1752], ["O", "1a", 0.5707, 0.1211, 0.4586], ["O", "1a", 0.7136, 0.7542, 0.8036], ["O", "1a", 0.817, 0.5025, 0.442], ["O", "1a", 0.8163, 0.2733, 0.0268], ["O", "1a", 0.9744, 0.125, 0.6782], ["O", "1a", 0.9806, 0.8699, 0.2945]], "relaxed_in": "r²SCAN", "starting_structure": "a guess, made by putting other elements into another crystal's structure, and relaxing or resizing it with learned potentials"}, "values": {"host_band_gap_eV": 7.23, "stable_charges": [4, 3, 2, 1, 0, -1], "transition_levels": [{"charges": "+4/+3", "above_valence_band_eV": 4.54, "below_conduction_band_eV": 2.69}, {"charges": "+3/+2", "above_valence_band_eV": 4.81, "below_conduction_band_eV": 2.42}, {"charges": "+2/+1", "above_valence_band_eV": 5.25, "below_conduction_band_eV": 1.98}, {"charges": "+1/0", "above_valence_band_eV": 5.5, "below_conduction_band_eV": 1.73}, {"charges": "0/-1", "above_valence_band_eV": 5.93, "below_conduction_band_eV": 1.3}]}, "ground_state": {"method": "r²SCAN", "program": "our DFT code", "energy_above_hull_meV_per_atom": 0, "magnetic_order": "none"}, "notes_on_the_results": {"notes": ["VASP then ran DD-RSH-CAM on seven of the defect's structures and on the perfect cell, with the atoms held. Those are the states that were stable in r²SCAN or might become so, with any other spin that lay lowest in PBEsol but that neither of the two could hold, and the hybrid hasn't tested any other charge. The valence-band top is the perfect cell's highest level, moved by r²SCAN's step from its k-point to the true top, and the gap of 7.2 eV is DD-RSH-CAM's by our DFT code. DD-RSH-CAM's share of exact exchange falls from 100% at short range to 23% at long range, which is the inverse of the crystal's electronic permittivity, and is half way between at 0.3 Å. Where a band edge is made of d levels whose shell isn't full, DD-RSH-CAM's gap can be far too wide: by 1 to 3 eV in the monoxides from MnO to NiO (Liu et al., 2020, J. Phys.: Condens. Matter 32, 015502). In our tests it is 0.7 eV too wide in TiO₂, whose shell is empty, and in LiCoO₂, whose cobalt has no moment, it is 6.5 eV where HSE06 gives 4.2.", "As the Fermi level rises through the gap, the defect's charge goes from +4 to +3, then +2, then +1, then 0, then −1. (+4/+3) lies 4.54 eV above the valence-band top and 2.69 eV below the conduction-band bottom. (+3/+2) lies 4.81 eV above the valence-band top and 2.42 eV below the conduction-band bottom. (+2/+1) lies 5.25 eV above the valence-band top and 1.98 eV below the conduction-band bottom. (+1/0) lies 5.50 eV above the valence-band top and 1.73 eV below the conduction-band bottom. (0/−1) lies 5.93 eV above the valence-band top and 1.30 eV below the conduction-band bottom.", "Counting from the valence-band top, the study from r²SCAN's energies, in HSE06's gap of 6.0 eV, has (+4/+3) at 3.62 eV; (+3/+2) at 3.84 eV; (+2/+1) at 4.23 eV; (+1/0) at 4.56 eV; (0/−1) at 4.84 eV. That puts (+4/+3) 2.33 eV, (+3/+2) 2.11 eV, (+2/+1) 1.72 eV, (+1/0) 1.39 eV and (0/−1) 1.11 eV below HSE06's conduction-band bottom.", "At a charge of +4, it has 6 O at 2.04 to 2.08 Å. At a charge of +3, with one unpaired electron and 81% of the atoms' spin on two Zr, it has 6 O at 2.07 to 2.14 Å. At a charge of +2, with two unpaired electrons and 52% of the atoms' spin on one Zr, it has 6 O at 2.12 to 2.19 Å. At a charge of +1, with one unpaired electron and 74% of the atoms' spin on two Zr, it has 6 O at 2.14 to 2.23 Å. At a charge of 0, with two unpaired electrons and 55% of the atoms' spin on two Zr, it has 6 O at 2.16 to 2.25 Å.", "Where a closed shell's last filled and first empty orbitals lay close in energy and were at least partly localised, our DFT code relaxed it in r²SCAN both without spin and as a triplet. For the charge of 0, where they lay 0.77 eV apart, the triplet was then relaxed in VASP too, and there it lies 0.03 eV higher than the closed shell. So the spin at 0 is unsure in r²SCAN. For the charge of −2, where they lay 0.47 eV apart, the triplet was then relaxed in VASP too, and there it lies 0.01 eV higher than the closed shell. So the spin at −2 is unsure in r²SCAN. Our DFT code then ran DD-RSH-CAM on both spins, each held at its own structure in r²SCAN. The higher spin's energy is VASP's for the closed shell plus our DFT code's difference, and its atoms' spins are our DFT code's, by Hirshfeld's partition. In DD-RSH-CAM the triplet at 0 is 0.13 eV lower than the closed shell, and takes its place. That is too near for DD-RSH-CAM to settle the spin. In DD-RSH-CAM the triplet at −2 is 0.06 eV lower than the closed shell, and takes its place. That is too near for DD-RSH-CAM to settle the spin. No state with opposed spins and no net moment was sought.", "At a charge of −1, DD-RSH-CAM leaves a force of 0.8 eV/Å, net of any in the perfect cell, on an atom, so that state might gain up to some tenths of an eV by relaxing.", "Each charge's spin was chosen at a k-point that splits degenerate levels, and in PBEsol unless another came close there or a triplet was run as above, so a higher one may be the true one. Only its likeliest places were calculated, so a lower one may have been missed. Only the nearest neighbours are listed, so longer bonds may be left out.", "Another form of this crystal is 2 meV per atom lower, so this one may be unstable to a distortion that this supercell can't hold."]}, "run_times": {"this_property": ["Our DFT code, r²SCAN DFPT permittivity and Born charges with their ground state (19 atoms, 48 k-points, further k-points of its own for the field's response): 25 s on 16 vCPUs (AMD EPYC).", "Our DFT code, RPA@r²SCAN dielectric matrix at one q-point with its ground state (19 atoms, 2 k-points, 1,002 empty bands, 150 eV screening cutoff): 35 s on 16 vCPUs (Intel Xeon).", "Our DFT code, DD-RSH-CAM single point (19 atoms, 3×3×3 k-mesh): 2.6 min on 16 vCPUs (Intel Xeon).", "Our DFT code, DD-RSH-CAM's screened stand-in single point with band energies (19 atoms, 3×3×3 k-mesh, bands at 9 k-points): 5.0 min on 16 vCPUs (Intel Xeon).", "Our DFT code, r²SCAN single point (19 atoms, 48 k-points): 23 s on 4 vCPUs (AMD EPYC).", "Our DFT code, HSE06 single point with band energies (19 atoms, 3×3×3 k-mesh, bands at 9 k-points): 3.9 min on 16 vCPUs (AMD EPYC).", "Our DFT code, r²SCAN single point with band energies (19 atoms, 100 k-points, bands at 4 k-points): 18 s on 16 vCPUs (AMD EPYC).", "Our DFT code, r²SCAN DFPT Γ-point phonons, permittivity and Born charges with their ground state (19 atoms, 48 k-points, further k-points of its own for the field's response): 88 s on 16 vCPUs (AMD EPYC).", "pydefect, finite-size charge corrections, 30 runs: 2 to 4 s each on 4 vCPUs, summing to 72 s.", "Our DFT code, r²SCAN relaxation of a supercell's atoms, to compare its spins, 4 runs (77 atoms, 1 k-point): from 60 s (2 steps) to 18 min (spin-polarised, 7 steps) on 4 vCPUs (Intel Xeon), summing to 28 min.", "Our DFT code, DD-RSH-CAM single point of a supercell, to compare its spins, 4 runs (77 atoms, 1 k-point): from 5.6 min to 16 min (spin-polarised) on 4 vCPUs (Intel Xeon), summing to 40 min.", "Its runs, timed or not, include those on the perfect crystal, and the semilocal search for the defect's structures."]}}